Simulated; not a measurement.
{"formula": "Mn3Ge", "space_group": "I4/mmm", "property": "optical response and colour of a metal", "method": {"name": "r²SCAN", "program": "dft", "known_error": "In our tests on 21 metals, its reflectance near 633 nm missed the measured one by 4 percentage points in the median, but by 19 to 28 in copper, TiN and AuAl₂, and in an earlier test by 38 in VN."}, "notes": ["The spectrum is that of independent particles, without local fields or spin–orbit coupling. The free electrons' damping isn't calculated, but taken as 0.1 eV. The transitions between bands are smeared by 0.1 eV, and their lifetimes, which would smooth peaks and dips, are left out.", "A reflectance is a flat surface's at normal incidence, and the colour is that of its mirror reflection in daylight. They and ε are means over polarisations. The film is free-standing and has that mean ε, and the sunlight is AM1.5G. The sphere is far smaller than the wavelength, and a value for a range is a mean over photon energy. The dip is the lowest clear local minimum from 390 to 750 nm, and its place is only rough.", "These are the figures of the magnetic order that is given, and can change much with that order. The plasma energy and colour can be far off if the moments are false.", "The lowest plasmon is taken as the first energy at which ε₁ rises through zero with an ε₂ under 2, or under 5 if that zero is sharp. The strongest peak of energy loss can lie far higher. Over 8 eV ε₁ often grazes zero, so the plasmon can be many eV wide, and another zero could have counted. Its energy hasn't been tested against measurement.", "The remaining notes are on the crystal's structure and ground state.", "r²SCAN can give a metal moments that are too large, or that the real one lacks, and can choose the wrong order.", "r²SCAN's large moments on Mn made several metals' volumes over 5% too large in our tests."], "structure": {"cell": {"a": 3.754, "c": 7.286}, "sites": [["Mn", "2a", 0, 0, 0], ["Mn", "4d", 0, 0.5, 0.25], ["Ge", "2b", 0, 0, 0.5]], "relaxed_in": "r²SCAN", "starting_structure": "a calculated one from the Open Quantum Materials Database"}, "values": {"unscreened_plasma_energy_of_free_electrons_eV": 3.79, "least_unscreened_plasma_energy_over_polarisations_eV": 3.7, "polarisation_of_plasmon_and_onset": "none, as they are those of the mean ε", "lowest_plasmon_eV": 18.15, "interband_onset_eV": null, "reflectance_percent": {"450 nm": 49, "550 nm": 52, "633 nm": 54, "650 nm": 54}, "permittivity_at_633_nm": {"ε1": 4.9, "ε2": 22}, "dip_in_reflectance": {"wavelength_nm": 410, "reflectance_percent": 47}, "interband_ε2": {"0.5 eV": 28, "0.75 eV": 24, "1 eV": 22, "1.25 eV": 19, "1.5 eV": 26, "2 eV": 21, "3 eV": 16, "5 eV": 9.4}, "colour_CIELAB": {"L*": 77, "a*": 0, "b*": 4, "C*": 4}, "sunlight_absorbed_by_an_opaque_piece_percent": 47, "daylight_through_a_10_nm_film_percent": 21, "width_of_hyperbolic_range_eV": 0.0, "absorption_of_a_small_sphere_in_water_um2_per_um3": {"400 to 700 nm": 12, "700 to 1350 nm": 4.3}, "mean_interband_ε2_from_800_to_2500_nm": 23}, "ground_state": {"method": "r²SCAN", "program": "dft", "energy_above_hull_meV_per_atom": 0, "magnetic_order": "ferrimagnetic"}, "notes_on_the_results": {"notes": ["The free electrons' plasma energy is 3.79 eV (3.8 across c and 3.7 along c). The mean ε₁ first rises through zero at 0.77 eV, but with an ε₂ of 27 that is too damped to count as a plasmon. The lowest zero that is sharp, or has little loss, is the plasmon at 18.15 eV.", "Up to 8 eV, the mean ε₂ of the transitions between bands has local peaks of 28 at 1.6 eV and 8.7 at 6.9 eV. It is already over 1 at 0.3 eV, the lowest energy that is looked at, so no onset is given. A clear window, in which it stays under 1 just above the plasmon, is looked for only where the plasmon lies under 5 eV.", "At 633 nm, by axis, ε is 10 + 21i across c and −6.1 + 23i along c. Depending on the polarisation, it reflects 50% across c and 61% along c, a contrast of 12 points by the unrounded values.", "The absorption of a small sphere of it in water has no strong, clear peak between 0.5 and 5 eV, but rises to 49 μm² per μm³ by 5 eV. The sphere's plasmon needs ε₁ near −3.5 and a small ε₂.", "From 5.17 eV to 5.90 eV, ε₁ is negative for one polarisation and positive for another, and that is the widest of several such stretches. But to count as hyperbolic it has to be larger in size than ε₂ in both, and no such range is 0.05 eV wide. Within that stretch it comes nearest at 5.68 eV, where ε is −2.0 + 9.3i across c and 2.7 + 9.6i along c."]}, "run_times": {"this_property": ["r²SCAN single point with independent-particle optics (4 atoms, 4,500 k-points, 32 empty bands, spin-polarised): 16 min on 4 vCPUs (AMD EPYC)."]}}